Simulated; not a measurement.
{"subject": "Diffusion of one S adatom on Al(100)", "series": ["Adatoms on Al(100), in which the adatom changes", "S adatoms on metals' fcc (100) faces, in which the substrate's metal changes"], "substrate": "The cell has Al₈₀ and one adatom, in 11.28 × 11.28 Å at 90°, and is 23.5 Å high. It was cut from the fcc crystal (a = 3.990 Å in r²SCAN+rVV10), with close-packed rows along x, and its lowest 32 atoms are held. The clean slab was relaxed in each semilocal method, also from one random shake, which found nothing lower by over 0.02 eV. No other reconstruction was tried, whatever the real face does.", "method": {"r²SCAN+rVV10": "Plane-wave PAW in the DFT code, with a cutoff of 450 eV (the middle of a smooth one), 3 × 3 k-points centred on Γ, Gaussian smearing of 0.15 eV extrapolated to zero, and a dipole correction. Sites and saddles were run without spin, unless a test of each found a lower magnetic state. Each site and saddle is converged to 0.03 eV/Å on DFT's own forces, and each saddle's DFT curvature along its path is negative or nearly zero, unless a doubt says otherwise. Forces had an SCF tolerance of 1e-6 eV an atom, which is looser than the default. Each energy had the default, and the program's search for lower electronic states.", "PBEsol": "Converged in the same way at its own lattice constant (+0.6%), with a cutoff of 420 eV. Its points began at r²SCAN+rVV10's, and it had no search of its own for other sites or paths.", "RPBE": "Converged in the same way at its own lattice constant (+1.9%), with a cutoff of 420 eV. Its points began at r²SCAN+rVV10's, and it had no search of its own for other sites or paths.", "search": "The learned potential PET-MAD-S v1.6.0 and then PET-OMAD-S v1.0.0, corrected to this case's 18 r²SCAN+rVV10 points, proposed the structures. From 4 unlike places it found 3 sites and traced 6 paths between sites. Exchange with the surface's atoms isn't covered. Every energy here is DFT's, but which sites a saddle joins, and the stability of each point in other directions, rest on that corrected potential.", "left_out": "The energies have no zero-point or thermal part, and no spin–orbit coupling. The cell is neutral, and the surface has no defects but those named."}, "known_errors": ["Against 87 measured barriers on flat faces, mostly of metals, r²SCAN+rVV10's median error is 26% (0.08 eV), more often too high than too low, which misses our mark of 20%. Between cases that share an adatom or a substrate and differ by over 0.1 eV, it has the right order in 169 of 186 pairs, with a mean error of 47% of the mean difference. The measurements have errors too, and those of different laboratories sometimes differ severalfold. On the 67 that all three have, the median errors are 25% in r²SCAN+rVV10, 26% in PBEsol and 19% in RPBE.", "Against 26 measured adsorption energies of metal atoms, nearly all on metals, r²SCAN+rVV10's median error is 26% (0.53 eV; always guessing the measured median gives 15%), and it binds too strongly in 21. That misses our mark of 10%.", "A harder search from other starts, begun on another potential, was made for 24 random cases of this sort. It changed none of 31 barriers by over 0.03 eV, and 2 more had a value in only one of the searches. Rearranged structures are only met by chance, and it met one over 0.1 eV below the usual search's lowest in 1 of those cases. In one its lowest site was 1.6 eV (20%) higher.", "In 15 random cases on flat metals, two more layers with a finer k-mesh and more vacuum changed barriers by a mean of 0.01 eV (2% of their mean size) and at most 0.03 eV, and adsorption energies by a mean of 0.04 eV (1% or less of their mean size) and at most 0.14 eV. In 1 case the larger cell gave no barrier. In one more the two cells' lowest sites were unlike structures, 2.8 eV apart.", "In 11 random cases on flat metals, a wider cell changed barriers by a mean of 0.01 eV (3% of their mean size) and at most 0.07 eV, and adsorption energies by a mean of 0.04 eV (1% of their mean size) and at most 0.11 eV. In one more the two cells' lowest sites were unlike structures, 1.1 eV apart."], "meanings": "An adsorption energy is from the clean slab and the free atom, and is negative where the atom binds. A barrier for hopping is the highest saddle on the lowest route that was found from the adatom's lowest site to a copy of it, less that site's energy. A structure counts as rearranged, and not as a site, if an atom of the slab has left its place, or if the adatom lies over 2 Å below where it would touch the slab from above (by covalent radii).", "energies_eV": {"adsorption energy": {"r²SCAN+rVV10": -4.848, "PBEsol": -5.174, "RPBE": -4.481}}, "not_found": ["The barrier for hopping in the easiest direction isn't given in r²SCAN+rVV10, PBEsol and RPBE, as a structure that it uses has a whole endless row of the surface slid along, which only so small a cell allows."], "agreement_between_methods": ["The adsorption energy spans 0.693 eV among these 3 methods, or 14% of their mean size.", "They agree on the sign of each energy that more than one of them gives."], "sites_and_saddles_in_r²SCAN+rVV10": {"lowest site": {"nearest_neighbours_A": "1 Al at 2.27, 1 Al at 2.41, 1 Al at 2.42", "height_over_the_clean_slab's_outermost_atom_A": 1.49, "most_displaced_atom_of_the_slab": "Al, by 0.76 Å", "adatom's_Hirshfeld_moment_muB": 0.0, "change_in_the_work_function_eV": 0.04, "atoms_around_the_adatom_A": "S 0.00 0.00 0.00; Al -1.32 -1.32 -1.28; Al -0.69 1.82 -1.43; Al 1.82 -0.69 -1.43; Al 2.17 2.17 -1.55; Al 0.63 0.63 -3.59; Al 0.56 -2.18 -3.46; Al -2.18 0.56 -3.46"}, "saddle of the hop, whose barrier isn't given": {"energy_over_the_lowest_site_eV": 0.167, "place": "a bridge", "nearest_neighbours_A": "2 Al at 2.24", "height_over_the_clean_slab's_outermost_atom_A": 1.68, "most_displaced_atom_of_the_slab": "Al, by 0.09 Å", "adatom's_Hirshfeld_moment_muB": 0.0, "change_in_the_work_function_eV": 0.2, "adatom's_rough_share_of_the_motion_along_the_path": 0.9, "atoms_around_the_adatom_A": "S 0.00 0.00 0.00; Al -1.49 0.00 -1.67; Al 1.49 0.00 -1.67; Al -1.42 -2.90 -1.72; Al 1.42 -2.90 -1.72; Al -1.42 2.90 -1.72; Al 1.42 2.90 -1.72; Al 0.00 -1.41 -3.71; Al 0.00 1.41 -3.71"}}, "clean_surface": {"work_function_eV": {"r²SCAN+rVV10": 4.42, "PBEsol": 4.35, "RPBE": 4.24}}, "free_atom": {"moment_muB": {"r²SCAN+rVV10": 2.0, "PBEsol": 2.0, "RPBE": 2.0}}, "run_times": ["r²SCAN+rVV10 relaxation of a bulk metal in the DFT code (1 atoms): 7 s on 8 vCPUs (AMD EPYC).", "r²SCAN+rVV10 relaxation of a clean slab (80 atoms): 103 s on 16 vCPUs (AMD EPYC).", "search for sites and paths on the learned potential PET-MAD-S v1.6.0 (81 atoms): 435 s on 8 vCPUs (AMD EPYC).", "r²SCAN+rVV10 single points that steer the search in the DFT code, 3 runs (81 atoms): 9 to 12 s each on one H100.", "search for sites and paths on the learned potential PET-OMAD-S v1.0.0, corrected to the DFT points so far, 3 runs (81 atoms): 132 to 275 s each on 8 vCPUs (AMD EPYC, Intel Xeon).", "r²SCAN+rVV10 points that settle a minimum, and its search for lower states, in the DFT code, 2 runs (81 atoms): 21 to 24 s each on one H100.", "r²SCAN+rVV10 points that settle a saddle, and its search for lower states, in the DFT code, 2 runs (81 atoms): 27 to 29 s each on one H100.", "r²SCAN+rVV10 single point of a clean slab, with the search for lower states, in the DFT code (80 atoms): 111 s on 16 vCPUs (AMD EPYC).", "r²SCAN+rVV10 states of a free atom in the DFT code (1 atoms): 236 s on 8 vCPUs (AMD EPYC).", "r²SCAN+rVV10 single points for the adatom's vibrations in the DFT code, 2 runs (81 atoms): 15 to 17 s each on one H100.", "PBEsol relaxation of a bulk metal in the DFT code (1 atoms): 5 s on 8 vCPUs (AMD EPYC).", "PBEsol relaxation of a clean slab, 2 runs (80 atoms): 9 to 56 s each on 16 vCPUs (AMD EPYC).", "PBEsol single point of a clean slab, with the search for lower states, in the DFT code (80 atoms): 77 s on 16 vCPUs (AMD EPYC).", "PBEsol states of a free atom in the DFT code (1 atoms): 37 s on 8 vCPUs (AMD EPYC).", "PBEsol points that settle a minimum, and its search for lower states, in the DFT code (81 atoms): 21 s on one H100.", "PBEsol points that settle a saddle, and its search for lower states, in the DFT code, 2 runs (81 atoms): 21 to 35 s each on one H100.", "RPBE relaxation of a bulk metal in the DFT code (1 atoms): 6 s on 8 vCPUs (AMD EPYC).", "RPBE relaxation of a clean slab, 2 runs (80 atoms): 12 to 65 s each on 16 vCPUs (AMD EPYC).", "RPBE single point of a clean slab, with the search for lower states, in the DFT code (80 atoms): 87 s on 16 vCPUs (AMD EPYC).", "RPBE states of a free atom in the DFT code (1 atoms): 31 s on 8 vCPUs (AMD EPYC).", "RPBE points that settle a minimum, and its search for lower states, in the DFT code (81 atoms): 23 s on one H100.", "RPBE points that settle a saddle, and its search for lower states, in the DFT code, 2 runs (81 atoms): 20 to 58 s each on one H100."]}